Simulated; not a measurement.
{"formula": "Sc2CoInC", "space_group": "P4/mmm", "property": "magnetic ground state among collinear orders", "method": {"name": "r²SCAN", "program": "dft", "known_error": "On metals of V to Ni other than oxides and halides in our tests, it told rightly whether a magnet has a net moment or is an antiferromagnet in 82 of 96, made strong magnets' net moments 14% too large on average, and gave moments to 13 of 22 that have no magnetic order. Its competing phases and elements may have used any of our builds. Put on one zero, their energies agreed within 0.13 meV per atom in nine of ten, but about one magnetic run in fifty ended in another state."}, "notes": ["The moments are spins alone, and a site's is that within a sphere whose radius is about 0.4 of its atom's shortest bond.", "r²SCAN puts the magnetic metals Cr, Fe and Co too low in energy beside many of their compounds, so one that has been made can seem unstable, most of all where that element is among its competing phases.", "Plain r²SCAN's moments in the antiferromagnetic metals that we tested were about right where the measured ones are large, but 1 to 2 μB too high where those are about 2 μB or less. Plain r²SCAN also gives moments, small or large, to many metals that have no magnetic order."], "caution": "Some of these results are doubtful; see the notes after them.", "structure": {"cell": {"a": 4.59, "c": 3.835}, "sites": [["Sc", "2e", 0, 0.5, 0.5], ["Co", "1a", 0, 0, 0], ["In", "1c", 0.5, 0.5, 0], ["C", "1b", 0, 0, 0.5]], "relaxed_in": "r²SCAN", "starting_structure": "a calculated one from the Alexandria database"}, "values": {"magnetic_order": "antiferromagnetic", "kind_of_order_is_decided_in_this_method": true, "net_moment_μB_per_formula_unit": 0.0, "site_moments_μB": {"Sc": [0.04, -0.04, 0.0], "Co": [1.69, -1.69], "C": [0.11, -0.11]}, "list_of_orders": [{"order": "the ground state's order (spins opposed in none of the Co–Co pairs at 3.80 Å and half at 4.61 Å)", "energy_meV_per_magnetic_atom": -61}, {"order": "parallel spins", "energy_meV_per_magnetic_atom": 0}, {"order": "spins opposed in all of the Co–Co pairs at 3.80 Å and half at 4.61 Å", "energy_meV_per_magnetic_atom": 38}, {"order": "spins opposed in none of the Co–Co pairs at 3.80 Å and all at 4.61 Å", "energy_meV_per_magnetic_atom": 39}]}, "ground_state": {"method": "r²SCAN", "program": "dft", "energy_above_hull_meV_per_atom": 83}, "notes_on_the_results": {"notes": ["By their coarse meshes of k-points, the list's energies can be several meV off.", "Spins are parallel out to 3.83 Å, and opposed in half of the Co–Co pairs at 4.59 Å and in half at 5.98 Å. The spins form alternating (100) layers, 4.6 Å apart.", "This is the lowest state found from seven collinear starts. The list's distances and energies, per Co, are from rougher runs with fewer k-points, on the structure relaxed from parallel spins. With the two compared states relaxed and with the full k-points, this state lies 66 meV per Co below parallel spins. The list leaves out further states, from +85 up."]}}